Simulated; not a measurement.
{"formula": "RbBiCrCl6", "space_group": "C2", "property": "relaxed structure and formation energy", "method": {"name": "r²SCAN+U+rVV10 (U = 1 eV on Cr)", "program": "dft", "known_error": "On oxides and halides with a U in our tests, it missed measured formation enthalpies by 0.03 eV per atom and volumes by 2% on average. Its competing phases and elements may have used any of our builds. Put on one zero, their energies agreed within 0.13 meV per atom in nine of ten, but about one magnetic run in fifty ended in another state."}, "notes": ["A learned potential took the relaxation's first steps, and DFT finished it. No distortion of lower symmetry was looked for, except any that an order of spins or orbitals brings, so the crystal may be unstable against one.", "The values with spin–orbit coupling rest on a further run, with no atom moved and the spins started along c. All the others leave it out. In our tests on four compounds of Pb, formation energies lay 0.12 eV per atom below measured enthalpies on average without the coupling, and 0.03 below with it.", "The hull is built from a list of measured and predicted phases of these elements, in the same method. Most of those were relaxed by a learned potential and then loosely by DFT, which in a few left the potential's cell as it was.", "The energies of the metals with a U, and of O₂, F₂ and Cl₂, each have a shift that is fitted to measured formation enthalpies.", "A label such as Cl1 counts that element's sites, in the structure's order.", "The formation energy is relative to bcc Rb, rhombohedral Bi, Cr's fitted energy and Cl₂'s fitted energy.", "Our list of phases has no other structure of this formula, so none was compared.", "In our tests on five chlorides and bromides, the gap in r²SCAN with a U was up to 1.5 eV too narrow.", "With spin–orbit coupling a gap in r²SCAN+U+rVV10 is usually too narrow, so it needn't be nearer the real one than the gap without.", "r²SCAN+U+rVV10 can choose the wrong magnetic order, or give one to a crystal that really has none."], "caution": "Some of these results are doubtful; see the notes after them.", "structure": {"cell": {"a": 6.974, "b": 11.622, "c": 6.962, "beta": 92.7}, "sites": [["Rb", "2a", 0, 0, 0], ["Bi", "2b", 0, 0.3382, 0.5], ["Cr", "2b", 0, 0.6759, 0.5], ["Cl", "4c", 0.1258, 0.5294, 0.7141], ["Cl", "4c", 0.169, 0.8205, 0.6951], ["Cl", "4c", 0.1878, 0.1971, 0.738]], "relaxed_in": "r²SCAN+U+rVV10 (U = 1 eV on Cr)", "before_relaxation": {"source": "a calculated one from the Alexandria database", "space_group": "C2", "cell": {"a": 7.128, "b": 11.762, "c": 7.254, "beta": 93.21}, "sites": [["Rb", "2a", 0, 0, 0], ["Bi", "2b", 0, 0.337, 0.5], ["Cr", "2b", 0, 0.6755, 0.5], ["Cl", "4c", 0.1244, 0.5311, 0.7035], ["Cl", "4c", 0.1692, 0.8181, 0.6832], ["Cl", "4c", 0.1833, 0.1979, 0.7323]]}}, "values": {"formation_energy_eV_per_atom": -1.461, "energy_above_hull_meV_per_atom": 51, "band_gap_eV": 1.59, "gap_is_direct": false, "least_direct_gap_eV": 1.62, "density_g_per_cm3": 3.29, "volume_Å3_per_atom": 31.31, "magnetic_order": "ferromagnetic", "kind_of_order_is_decided_in_this_method": false, "net_moment_μB_per_formula_unit": 4.0, "formation_energy_with_spin_orbit_eV_per_atom": -1.412, "band_gap_with_spin_orbit_eV": 1.38, "dimensions_of_bonding": 3, "is_polar": true, "nearest_neighbours_Å": {"Cr–Cl": 2.4, "Bi–Cl": 2.64, "Rb–Cl": 3.22}, "neighbours": {"Rb": "6 Cl (2 at 3.22 and 4 at 3.24 Å) [RbCl₆ octahedron, angles 85 to 100°]", "Bi": "6 Cl (2 at 2.64, 2 at 2.74 and 2 at 2.79 Å) [BiCl₆ octahedron, angles 75 to 103°]", "Cr": "6 Cl (2 at 2.40, 2 at 2.43 and 2 at 2.81 Å) [CrCl₆ octahedron, uneven bonds, angles 84 to 99°]", "Cl1": "1 Cr at 2.40 Å, 1 Bi at 2.79 Å (Cr–Cl–Bi 98°) and 1 Rb at 3.22 Å", "Cl2": "1 Cr at 2.43 Å, 1 Bi at 2.74 Å (Cr–Cl–Bi 100°) and 1 Rb at 3.24 Å", "Cl3": "1 Bi at 2.64 Å, 1 Cr at 2.81 Å (Bi–Cl–Cr 93°) and 1 Rb at 3.24 Å"}, "shortest_distances_of_other_pairs_Å": {"Bi–Cr": 3.92}, "lowest_mixture_of_other_formulas": [{"formula": "RbBi2Cl7", "space_group": "P-1", "share_of_atoms": 0.37, "formation_energy_eV_per_atom": -1.407, "structure_is_by_analogy": true}, {"formula": "Rb3Cr2Cl9", "space_group": "P6_3/mmc", "share_of_atoms": 0.346, "formation_energy_eV_per_atom": -1.846, "structure_is_by_analogy": true}, {"formula": "CrCl3", "space_group": "R-3", "share_of_atoms": 0.247, "formation_energy_eV_per_atom": -1.428, "structure_is_from": "the Materials Project"}, {"formula": "Bi", "share_of_atoms": 0.037}], "energy_above_that_mixture_meV_per_atom": 51}, "notes_on_the_results": {"notes": ["Another state ties with parallel spins, which are shown by convention.", "The lowest orders that were compared lie within 1 meV per magnetic atom of each other, so in this method the crystal would order only below about 10 K, if at all, unless other pairs of spins couple more strongly.", "Through its 6 Cl, Bi shares edges with 3 Cr. Through its 6 Cl, Cr shares edges with 3 Bi. That count leaves out Rb.", "The magnetic order is undecided, since the lowest states are too close to rank with confidence.", "The gap depends on the order: in r²SCAN+U+rVV10 and on the same k-points, another state, with opposed spins and no net moment, has a gap that is 0.11 eV wider.", "Occupations of the d shells' natural orbitals, out of 1 for each spin, with U = 1 eV on Cr: Cr, majority 0.99 × 3, 0.98, 0.26 and minority 0.17, 0.08, 0.05, 0.04 × 2.", "The electrons with a U may settle in several states, and this is the lowest that a search found in this cell.", "The band gap is indirect, from the zone-boundary point k = (0, 0, 0.5) to the zone-boundary point k = (0, 1, 0.5). Both edges of the gap belong to the majority spin. The least direct gap within one spin lies at the zone-boundary point k = (0, 1, 0.5). Here k is in the reciprocal axes of the conventional cell."]}, "run_times": {"relaxation_and_ground_state": ["The learned potential PET-OMat, first guess at the structure, which DFT may not use (9 atoms): 10 s on 4 vCPUs (Intel Xeon).", "r²SCAN+U+rVV10 single point, 13 runs (spin-polarised): from 16 s (9 atoms, 16 k-points, light settings) to 33 s (18 atoms, 12 k-points, light settings) on 4 vCPUs (Intel Xeon), summing to 5.1 min.", "r²SCAN+U+rVV10 single point, 5 runs (spin-polarised): from 5 s (18 atoms, 12 k-points, light settings) to 31 s (9 atoms, 180 k-points) on 16 vCPUs, summing to 89 s.", "r²SCAN+U+rVV10 search for the lowest filling of the orbitals, 2 runs (9 atoms, spin-polarised, light settings): 20 s (12 k-points) and 24 s (8 k-points) on 4 vCPUs (Intel Xeon).", "r²SCAN+U+rVV10 relaxation (9 atoms, 32 k-points, spin-polarised, 8 steps): 23 s on 16 vCPUs (Intel Xeon).", "r²SCAN+U+rVV10 single point with band energies, 2 runs (9 atoms, 180 k-points, spin-polarised): 9 s (bands at 10 k-points) and 35 s (bands at 80 k-points) on 16 vCPUs.", "r²SCAN+U+rVV10 single point with band energies (9 atoms, 3×3×3 k-mesh, bands at 13 k-points, spin-polarised): 36 s on 4 vCPUs (Intel Xeon).", "r²SCAN+U+rVV10+SOC single point with band energies, 2 runs (9 atoms, 3×3×3 k-mesh): 9 s (with a search for the band edges over many further k-points) and 18 s (bands at 13 k-points) on 16 vCPUs.", "Together these used 75 vCPU-minutes."]}}